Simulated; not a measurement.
{"formula": "VO2", "space_group": "P4/ncc", "property": "dielectric response", "method": {"name": "r²SCAN+U (U = 1 eV on V) finite displacements for the vibrations and the Born charges, by forces and Berry phases, and PBEsol+U (U = 2.4 eV on V) perturbation theory for the electronic permittivity, at 0 K, in its magnetic order", "program": "dft", "known_error": "In our tests on magnetic insulators, nearly all with a U, PBEsol's electronic permittivity on its own structures was typically 17% above the measured one (17 crystals, whose mean errors ran from 5 to 40%), and in CrN, where it stood in as it does here, both permittivities were about 35% above those of one measured film."}, "notes": ["The indices and the reflectance, at normal incidence, hold well below the gap and above the vibrations, and the polarisability is by Clausius and Mossotti's relation. A single permittivity is a mean over directions, and the single index and the reflectance follow from the mean electronic permittivity. The principal indices are listed lowest first, and the birefringence is their spread.", "Tensors have x along a and y in the plane of a and b, and a Born tensor is that of the atom at its site's listed position, with a row for each direction of the field. An element's sites are numbered in the structure's order.", "The listed frequencies are harmonic, at Γ and transverse, with each degenerate set given once. Stability away from Γ wasn't calculated.", "The remaining notes are on the crystal's structure and ground state.", "r²SCAN+U can choose the wrong magnetic order, or give one to a crystal that really has none.", "A U can give moments to a compound with one d electron that really has none, as it does the metal SrVO₃, and VO₂, whose ions really pair."], "caution": "Some of these results are doubtful; see the notes after them.", "structure": {"origin_choice": 2, "cell": {"a": 8.463, "c": 7.63}, "sites": [["V", "16g", 0.0475, 0.7272, 0.1256], ["O", "16g", 0.0905, 0.0889, 0.3757], ["O", "16g", 0.0981, 0.744, 0.3756]], "relaxed_in": "r²SCAN+U (U = 1 eV on V)", "starting_structure": "a calculated one from the Materials Project"}, "values": {"static_permittivity": 14.9, "electronic_permittivity": 7.14, "ionic_permittivity": 7.76, "refractive_index": 2.67, "principal_refractive_indices": [2.473, 2.766, 2.766], "birefringence": 0.293, "reflectance_below_the_gap": 0.207, "electronic_polarisability_Å3_per_formula_unit": 5.48, "static_permittivity_tensor": [[15.8, 0, 0], [0, 15.8, 0], [0, 0, 13.1]], "electronic_permittivity_tensor": [[7.65, 0, 0], [0, 7.65, 0], [0, 0, 6.12]], "born_charges_e": [{"site": "V", "mean": 4.37, "tensor": [[4.91, 0.32, 0.12], [0.14, 3.83, -0.57], [0.02, -0.07, 4.36]]}, {"site": "O1", "mean": -1.7, "tensor": [[-2.28, 1.38, 0], [1.32, -2.13, -0.03], [-0.08, 0.09, -0.68]]}, {"site": "O2", "mean": -2.67, "tensor": [[-1.72, 0.32, -0.06], [0.38, -2.61, -0.45], [0, -0.38, -3.68]]}], "infrared_active_frequencies_cm-1": [142, 171, 176, 198, 251, 286, 297, 298, 319, 323, 324, 326, 338, 365, 371, 426, 439, 483, 516, 564, 565, 647, 824, 860, 870], "permittivity_that_each_adds": [0.0, 0.01, 0.03, 0.9, 0.2, 0.24, 0.02, 0.02, 0.3, 0.05, 0.05, 0.03, 0.8, 0.01, 0.0, 0.32, 0.55, 1.52, 2.22, 0.01, 0.0, 0.03, 0.0, 0.02, 0.44], "other_optical_frequencies_cm-1": [98, 120, 123, 140, 145, 148, 153, 159, 168, 179, 182, 185, 190, 201, 211, 213, 222, 224, 224, 233, 234, 241, 265, 268, 269, 278, 290, 305, 313, 314, 320, 323, 326, 331, 347, 348, 348, 352, 355, 359, 363, 368, 373, 385, 407, 409, 411, 412, 419, 429, 433, 449, 453, 463, 466, 494, 501, 504, 509, 517, 518, 519, 521, 523, 564, 630, 631, 643, 645, 651, 707, 712, 826, 830, 843, 866, 877, 884, 894, 906, 931], "highest_polar_longitudinal_frequency_cm-1": 919}, "measured": ["Measured on VO2 (P21/c): electronic permittivity 9.7.", "Measured on VO2 (low-temperature phase, P21/c): highest zone-centre phonon 710 cm⁻¹ (infrared-active, E perpendicular to a_m, infrared spectroscopy).", "Measured on VO2 (P21/c): refractive index 2.76 (at 3400 nm).", "Measured on VO2 (P21/c): refractive index 2.51 (at 630 nm).", "Measured on VO2 (monoclinic, P21/c): static permittivity 30 (low-temperature insulating phase, approximate)."], "ground_state": {"method": "r²SCAN+U", "program": "dft", "energy_above_hull_meV_per_atom": 15, "magnetic_order": "antiferromagnetic"}, "notes_on_the_results": {"notes": ["Perturbation theory here doesn't take r²SCAN with spin, so the electronic permittivity is PBEsol+U's, on the same structure. HSE06 gave no electronic permittivity. One of its runs stopped before its end. So PBEsol stood in for HSE06, with a U of 2.4 eV on V. In our tests PBEsol+U's value was 8 to 34% above HSE06's in seven magnets, and 81% in one with a narrow gap, so it doesn't compare well with another crystal's in HSE06.", "Of the 7.76 that the ions add to the mean permittivity, 2.22 comes from the vibration at 516 cm⁻¹ (kinetic energy 74% O and 26% V), 1.52 from that at 483 cm⁻¹ (70% O and 30% V) and 0.90 from that at 198 cm⁻¹ (85% O and 15% V). The polar vibrations' mean frequency, weighted by what each adds and taken over inverse squares, is 356 cm⁻¹.", "The lowest optical vibration's kinetic energy is 77% O and 23% V, and the highest one's 81% O and 19% V.", "With so narrow a gap the electronic permittivity can be far off.", "The structure's symmetry forbids piezoelectricity.", "For comparison, the crystal was relaxed again and calculated wholly in PBEsol, with a U of 2.4 eV on V. Its volume there is 0.8% smaller. That gives a mean electronic permittivity of 7.36 and a static one of 15.2, with the lowest vibration at 103 cm⁻¹. That relaxation, and any run in PBEsol with phonons or Berry phases, count in this record's times, but not in its values.", "The remaining notes are on the crystal's structure and ground state.", "The crystal lies 15 meV per atom above another structure of this formula, one from our own calculations in space group P2_1/c.", "Another structure of this formula, a measured one (COD 3000344) in space group P2_1/c, lies 6 meV per atom below the crystal."]}, "run_times": {"this_property": ["r²SCAN+U finite-difference Γ-point phonons with their ground state (48 atoms, 54 k-points, spin-polarised): 77 min on 16 vCPUs (AMD EPYC).", "r²SCAN+U single point with Berry-phase polarisation, 19 runs (48 atoms, 5×5×5 k-mesh, spin-polarised): 2.9 to 11 min each on 32 vCPUs (AMD EPYC), summing to 2.8 h.", "HSE06 single point (48 atoms, 3×3×3 k-mesh, spin-polarised): 12 min on 16 vCPUs (AMD EPYC).", "HSE06 DFPT permittivity and Born charges with their ground state, unfinished (48 atoms, 3×3×3 k-mesh, spin-polarised): 10 h on 32 vCPUs (AMD EPYC).", "PBEsol+U single point, 5 runs (48 atoms, spin-polarised): from 8 s (3×3×3 k-mesh) to 39 s (128 k-points) on 16 vCPUs (AMD EPYC), summing to 1.9 min.", "PBEsol+U search for the lowest filling of the orbitals (48 atoms, 4 k-points, spin-polarised, light settings): 40 s on 4 vCPUs (AMD EPYC).", "PBEsol+U single point with band energies, 4 runs (48 atoms, 5×5×5 k-mesh, spin-polarised): from 34 s (bands at 13 k-points) to 52 s (bands at 53 k-points) on 16 vCPUs (AMD EPYC), summing to 2.7 min.", "PBEsol+U DFPT permittivity and Born charges with their ground state (48 atoms, 54 k-points, 96-point k-mesh for the field's response in a reduced basis, spin-polarised): 17 min on 32 vCPUs (AMD EPYC).", "PBEsol+U relaxation, 2 runs (48 atoms, spin-polarised): 23 s (36 k-points, 2 steps) and 26 s (3×3×3 k-mesh, 6 steps) on 16 vCPUs (AMD EPYC).", "PBEsol+U DFPT Γ-point phonons, permittivity and Born charges with their ground state (48 atoms, 54 k-points, 96-point k-mesh for the field's response in a reduced basis, spin-polarised): 84 min on 32 vCPUs (AMD EPYC).", "Together these used 490 vCPU-hours."]}}